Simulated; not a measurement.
{"formula": "LiEuMo2O8", "space_group": "P2/c", "property": "Mössbauer parameters", "of": {"nucleus": "151Eu"}, "method": {"name": "r²SCAN", "program": "dft", "known_error": "In our tests its isomer shifts missed 26 measured ones by 1.3 mm/s on average, of a range of 14."}, "notes": ["The parameters are for atoms at rest. Velocities are for the γ ray of 21.54 keV. The coupling is eQVzz, for the ground level's tabulated quadrupole moment Q of +903 mb (Stone, IAEA, INDC(NDS)-0833, 2021).", "The isomer shift is against EuF₃, from the density at the nucleus by a straight line that is fitted to the measured shifts of 26 sites. It spreads the shifts of Eu(II) about half as widely again as they are measured. For Eu(III) it has held only in oxides and a fluoride. Beside Cl and Br, r²SCAN left that ion partly divalent, and its shift 4 mm/s too low. We haven't compared this nucleus's calculated couplings with measured ones.", "Spin–orbit coupling is left out, which can move the gradients at and beside Eu. In our tests it moved some heavy elements' by next to nothing, and Bi's in Bi₂Se₃ by over half.", "The gradients are those of the magnetic state, whose order, uneven filling of the orbitals or slight distortion can give a site a gradient or an asymmetry that the structure's symmetry forbids.", "The line was fitted to shifts from −13.6 to +0.8 mm/s, so one outside that range may be further off.", "The remaining notes are on the crystal's structure and ground state.", "r²SCAN puts Eu's filled 4f levels too high, which narrows the gap of a compound of divalent Eu or closes it, and its volume can be 5% too small. It also binds trivalent Eu too weakly, by about 0.6 eV for each Eu atom beyond its usual error, in our test against measurement.", "Beside the open 4f shell of trivalent Ce, Eu or Yb, the gap in r²SCAN usually opens at the 4f levels, and was 4 to 8 times too narrow in our tests on five oxides.", "r²SCAN can choose the wrong magnetic order, or give one to a crystal that really has none."], "caution": "The crystal's structure or ground state is in some doubt; see the notes after the results.", "values": {"sites": {"Eu": {"isomer_shift_mm_per_s": 1.5, "quadrupole_coupling_mm_per_s": null}}}, "structure": {"cell": {"a": 4.972, "b": 5.957, "c": 10.949, "beta": 112.73}, "sites": [["Li", "2e", 0, 0.2717, 0.25], ["Eu", "2f", 0.5, 0.7952, 0.25], ["Mo", "4g", 0.2658, 0.3163, 0.0257], ["O", "4g", 0.1374, 0.3964, 0.5945], ["O", "4g", 0.213, 0.1302, 0.1391], ["O", "4g", 0.2944, 0.139, 0.9016], ["O", "4g", 0.3673, 0.4165, 0.3824]], "relaxed_in": "r²SCAN", "starting_structure": "a calculated one from the Materials Project"}, "ground_state": {"method": "r²SCAN", "program": "dft", "energy_above_hull_meV_per_atom": 20, "magnetic_order": "ferromagnetic", "kind_of_order_is_decided_in_this_method": false}, "notes_on_the_results": {"notes": ["At Eu the calculation gives a quadrupole coupling eQVzz of ±15.09 mm/s, from Vzz = ±12.0 and η = 0.99, with Vzz in 10²¹ V/m².", "No quadrupole coupling is given as a value, since the f shell isn't half full, and this calculation can't be relied on for which of its orbitals are filled.", "No hyperfine field is given, since in our tests at Eu and Gd its contact part was 3 to 8 times the whole measured field.", "The remaining notes are on the crystal's structure and ground state.", "The crystal's relaxation moved far from the starting structure.", "Its Eu has a moment of about 6 μB, which marks it as trivalent, or nearly so. The real trivalent ion has no moment in its ground state, since its orbital moment, which is left out here, cancels its spin. r²SCAN also puts its one empty majority-spin 4f level at or just above the Fermi level, which closes any real gap or makes it far too narrow.", "The magnetic order is undecided, since the lowest states are too close to rank with confidence.", "The gap depends on the order: in r²SCAN and on the same k-points, another state, with opposed spins and no net moment, has a gap that is 0.19 eV wider.", "A distortion to a lower symmetry strains the crystal by up to 1.5% and shifts atoms by up to 0.07 Å, which is averaged out in the structure that is given."]}, "run_times": {"this_property": ["r²SCAN single point with electric field gradients (48 atoms, 80 k-points, spin-polarised): 5.5 min on 16 vCPUs (Intel Xeon)."]}}